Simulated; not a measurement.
{"formula": "C12H8Ag2N8O6", "space_group": "C2/c", "property": "Bader charges", "method": {"name": "r²SCAN+rVV10, with Bader's analysis of the density", "program": "our DFT code", "known_error": "In our tests on over 100 crystals, our DFT code's and VASP's mean charges of an element differed by 0.01 e in the median, and by about 0.3 e at most, in perchlorates, where our DFT code's match a calculation with all the electrons."}, "notes": ["Sites are numbered by element in the order of the structure's list, and are given only where an element's atoms differ by 0.05 e or more.", "A Bader charge is not an oxidation state: in a salt it's usually smaller, and in an alloy it also counts how the atoms share the space.", "Our own script averages the atoms' charges, and gives any maximum of the density on a bond between two like atoms of a non-metal or metalloid to those atoms.", "The remaining notes are on the crystal's structure and ground state.", "r²SCAN+rVV10 puts Cu's and Ag's filled d levels too high, so such a compound's gap is typically 0.6 to 1.1 eV too narrow, and can close."], "values": {"mean_charges_e": {"Ag": 0.73, "C": 0.46, "O": -0.58, "N": -0.58, "H": 0.14}, "charges_of_unlike_sites_e": {"C1": 0.54, "C2": 0.0, "C3": 0.53, "C4": 0.55, "C5": 0.6, "C6": 0.56, "N1": -0.66, "N2": -1.26, "N3": 0.87, "N4": -1.26}, "mean_basin_volumes_Å3": {"Ag": 19.9, "C": 9.2, "O": 14.5, "N": 10.7, "H": 5.2}}, "structure": {"cell": {"a": 10.65, "b": 9.793, "c": 14.154, "beta": 92.88}, "sites": [["Ag", "8f", 0.0988, 0.0597, 0.3874], ["C", "8f", 0.0549, 0.3033, 0.0412], ["C", "8f", 0.0575, 0.3621, 0.7744], ["C", "8f", 0.1106, 0.2357, 0.7985], ["C", "8f", 0.1514, 0.3975, 0.0353], ["C", "8f", 0.1722, 0.1836, 0.1529], ["C", "8f", 0.2302, 0.2222, 0.8538], ["O", "8f", 0.1427, 0.1009, 0.5715], ["O", "8f", 0.1793, 0.3579, 0.3515], ["O", "8f", 0.2051, 0.3101, 0.5941], ["N", "8f", 0.0546, 0.1171, 0.7742], ["N", "8f", 0.0657, 0.1966, 0.1003], ["N", "8f", 0.223, 0.1831, 0.6046], ["N", "8f", 0.2411, 0.1153, 0.9129], ["H", "8f", 0.0306, 0.31, 0.5036], ["H", "8f", 0.1048, 0.4563, 0.7954], ["H", "8f", 0.1449, 0.4825, 0.9862], ["H", "8f", 0.1803, 0.0966, 0.2002]], "relaxed_in": "r²SCAN+rVV10", "starting_structure": "a measured one from the Crystallography Open Database"}, "ground_state": {"method": "r²SCAN+rVV10", "program": "our DFT code", "energy_above_hull_meV_per_atom": 487, "magnetic_order": "none"}, "run_times": {"this_property": ["Our DFT code, r²SCAN+rVV10 single point with Bader charges (72 atoms, 50 k-points): 42 s on 16 vCPUs (AMD EPYC)."]}}